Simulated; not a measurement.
{"formula": "Mg2CdZnSe4", "space_group": "I-42m", "property": "relaxed structure and formation energy", "method": {"name": "r²SCAN+rVV10", "program": "dft", "known_error": "On compounds with a large volume per atom in our tests, it missed measured formation enthalpies by 0.06 eV per atom and volumes by 1.7% on average. Its competing phases and elements may have used one too. Put on one zero, their energies agreed within 0.13 meV per atom in nine of ten, but about one magnetic run in fifty ended in another state."}, "notes": ["A learned potential took the relaxation's first steps, and DFT finished it. No distortion of lower symmetry was looked for, except any that an order of spins or orbitals brings, so the crystal may be unstable against one.", "The hull is built from a list of measured and predicted phases of these elements, in the same method. Most of those were relaxed by a learned potential and then loosely by DFT, which in a few left the potential's cell as it was.", "Our list of phases has no other structure of this formula, so none was compared.", "The gap in r²SCAN+rVV10 is typically 20 to 30% too narrow, by our tests."], "structure": {"cell": {"a": 5.918, "c": 11.706}, "sites": [["Mg", "4d", 0, 0.5, 0.25], ["Cd", "2a", 0, 0, 0], ["Zn", "2b", 0, 0, 0.5], ["Se", "8i", 0.2359, 0.2359, 0.3755]], "relaxed_in": "r²SCAN+rVV10", "before_relaxation": {"source": "a calculated one from the Alexandria database", "space_group": "I-42m", "cell": {"a": 5.998, "c": 11.876}, "sites": [["Mg", "4d", 0, 0.5, 0.25], ["Cd", "2a", 0, 0, 0], ["Zn", "2b", 0, 0, 0.5], ["Se", "8i", 0.2362, 0.2362, 0.375]]}}, "values": {"formation_energy_eV_per_atom": -1.106, "energy_above_hull_meV_per_atom": 20, "cohesive_energy_eV_per_atom": 3.29, "band_gap_eV": 2.23, "gap_is_direct": true, "least_direct_gap_eV": 2.23, "density_g_per_cm3": 4.39, "volume_Å3_per_atom": 25.62, "magnetic_order": "none", "dimensions_of_bonding": 3, "is_polar": false, "nearest_neighbours_Å": {"Zn–Se": 2.45, "Mg–Se": 2.56, "Cd–Se": 2.65}, "neighbours": {"Mg": "4 Se at 2.56 Å [MgSe₄ tetrahedron]", "Cd": "4 Se at 2.65 Å [CdSe₄ tetrahedron]", "Zn": "4 Se at 2.45 Å [ZnSe₄ tetrahedron]", "Se": "1 Zn at 2.45 Å, 2 Mg at 2.56 Å and 1 Cd at 2.65 Å"}, "lowest_mixture_of_other_formulas": [{"formula": "MgSe", "space_group": "Fm-3m", "share_of_atoms": 0.5, "formation_energy_eV_per_atom": -1.473, "structure_is_from": "the Materials Project"}, {"formula": "CdSe", "space_group": "P6_3mc", "share_of_atoms": 0.25, "formation_energy_eV_per_atom": -0.726, "structure_is_from": "the Materials Project"}, {"formula": "ZnSe", "space_group": "F-43m", "share_of_atoms": 0.25, "formation_energy_eV_per_atom": -0.828, "structure_is_from": "the Materials Project"}], "energy_above_that_mixture_meV_per_atom": 20}, "notes_on_the_results": {"notes": ["Through its 4 Se, Mg shares corners with 4 Mg (Mg–Se–Mg 110°), 4 Cd and 4 Zn. Through its 4 Se, Cd shares corners with 8 Mg and 4 Zn. Through its 4 Se, Zn shares corners with 8 Mg and 4 Cd.", "The formation energy is relative to hcp Mg, hcp Cd, hcp Zn and trigonal Se.", "No moments survive from a start with parallel spins.", "The band gap is direct, at Γ."]}, "run_times": {"relaxation_and_ground_state": ["The learned potential PET-MAD, first guess at the structure, which DFT may not use (8 atoms): 14 s on 4 vCPUs (AMD EPYC).", "r²SCAN+rVV10 single point, 2 runs (8 atoms): 10 s (75 k-points, spin-polarised) and 22 s (200 k-points) on 4 vCPUs (Intel Xeon).", "r²SCAN+rVV10 relaxation (8 atoms, 75 k-points, 5 steps): 13 s on 4 vCPUs (Intel Xeon 6975P-C).", "r²SCAN+rVV10 single point with band energies, 2 runs (8 atoms, 75 k-points): 6 s (bands at 3 k-points) and 11 s (bands at 49 k-points) on 4 vCPUs (AMD EPYC).", "Together these used 5.1 vCPU-minutes."]}}